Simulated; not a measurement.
{"formula": "BiPO4", "space_group": "Pmn2_1", "property": "refractive index and optical absorption", "method": {"name": "r²SCAN by independent particles, moved to HSE06's gap, without excitons, local fields, phonons or spin–orbit coupling", "program": "dft", "known_error": "In our tests on 54 crystals with direct gaps over 1.2 eV, it missed the refractive index measured below the gap by 3% on average, while Abbe numbers were about a quarter too high, and absorption near the edge was often only half the measured."}, "notes": ["If p, d or f levels of Bi form a band edge, spin–orbit coupling mixes them, which can brighten a weak or forbidden transition, though not one that parity forbids, and can shrink the spread between polarisations.", "The onsets share the error of HSE06's gap. In our tests on 56 compounds of Tl, Pb or Bi, HSE06 without spin–orbit coupling missed the measured gap by 0.5 eV on average, and was usually too wide.", "Coordinates of k are in the reciprocal axes of the conventional cell.", "The remaining notes are on the crystal's structure and ground state.", "With spin–orbit coupling a gap in r²SCAN is usually too narrow, so it needn't be nearer the real one than the gap without."], "caution": "Some of these results are doubtful; see the notes after them.", "values": {"refractive_index_at_long_wavelengths": 1.96, "electronic_permittivity": 3.85, "refractive_index_at_589_nm": 2.01, "refractive_index_at_589_nm_by_polarisation": {"along a": 2.01, "along b": 2.0, "along c": 2.01}, "birefringence_at_long_wavelengths": 0.01, "birefringence_at_589_nm": 0.006, "abbe_number": 30, "onset_of_direct_absorption_at_1_per_μm_eV": 4.91, "onset_above_band_gap_eV": 0.15, "onset_of_direct_absorption_at_10_per_μm_eV": 5.17, "direct_absorption_at_589_nm_per_μm": 0, "efficiency_of_an_ideal_solar_cell_0.5_μm_thick_by_direct_absorption_percent": 0.0}, "structure": {"cell": {"a": 6.983, "b": 4.845, "c": 4.781}, "sites": [["Bi", "2a", 0, 0.1279, 0], ["P", "2a", 0, 0.6797, 0.4664], ["O", "2a", 0, 0.3699, 0.4136], ["O", "2a", 0, 0.7101, 0.7863], ["O", "4b", 0.1726, 0.8317, 0.3285]], "relaxed_in": "r²SCAN", "starting_structure": "a calculated one from the Alexandria database"}, "ground_state": {"method": "r²SCAN", "program": "dft", "energy_above_hull_meV_per_atom": 29, "magnetic_order": "none"}, "notes_on_the_results": {"notes": ["Every transition is moved up by 0.76 eV, which makes the least direct gap 4.84 eV, as in HSE06. The band gap in HSE06 is 4.76 eV, and without phonons nothing is absorbed between the two.", "The transition across r²SCAN's least direct gap, at a point near k = (0.33, 0.5, 0), is weak: its Kane energy 2|p|²/m is 0.78 eV, as a mean over polarisations (2.3 along a, 0.00 along b and 0.05 along c). The first transition at that point whose mean Kane energy is 1 eV or more lies 0.24 eV higher.", "Some polarisation reaches 1 per μm at 4.85 eV, and at 5.14 eV all of them do, a spread of 0.29 eV. By axis, it is first reached at 4.85 eV along a, 5.01 eV along b and 5.14 eV along c.", "Up to 12 eV, the mean ε₂, smoothed by 0.1 eV, has peaks of 4.3 at 6.2 eV and 5.9 at 7.5 eV.", "Spin–orbit coupling, which is left out, narrows the least direct gap by 1.02 eV, and may move the onsets by as much.", "The remaining notes are on the crystal's structure and ground state.", "The crystal lies 29 meV per atom above another structure of this formula, one from the Materials Project in space group P2_1/c.", "Without spin–orbit coupling, a wide gap in r²SCAN of an oxide of Bi is typically within about 10% of the measured edge of absorption."]}, "run_times": {"this_property": ["HSE06 single point with band energies (12 atoms, 32 k-points, bands at 4 k-points): 13 s on 16 vCPUs (AMD EPYC).", "r²SCAN single point with independent-particle optics (12 atoms, 96 k-points, 48-point k-mesh for the optics, 80 bands, k·p interpolation between the k-points): 66 s on 4 vCPUs (Intel Xeon).", "r²SCAN single point with independent-particle optics (12 atoms, 96 k-points, 1 k-point for the optics, 21 empty bands): 21 s on 4 vCPUs (Intel Xeon).", "Together these used 9.3 vCPU-minutes."]}}